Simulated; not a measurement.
{"formula": "MnCr2O4", "space_group": "Fd-3m", "property": "magnetic ordering temperature, exchange couplings and magnons", "method": {"name": "r²SCAN linear response, with a classical Monte Carlo", "program": "The DFT code and UppASD 6.0.2"}, "notes": ["These values belong to the calculated collinear order, which may well not be the real one, and another order would have others.", "The spins are turned slightly, with all the electrons free to relax, and the energy is mapped on E = −Σ J e·e over pairs of unit vectors, so a positive J favours parallel spins.", "The response leaves out the U with which the crystal was relaxed.", "The model leaves out anisotropy, which can hold a collinear order against a small gain.", "The Curie–Weiss temperature is much rougher than an ordering temperature, and can have the wrong sign where couplings compete.", "A coupling's neighbours are the number of such pairs that an atom of its first site has, on average.", "The remaining notes are on the crystal's structure and ground state.", "In our tests on oxides, the gap in r²SCAN with a U missed measured ones by 0.5 eV on average, and was about as often too wide as too narrow.", "r²SCAN+U can choose the wrong magnetic order, or give one to a crystal that really has none."], "caution": "Some of these results are doubtful; see the notes after them.", "structure": {"origin_choice": 2, "cell": {"a": 8.45}, "sites": [["Mn", "8a", 0.125, 0.125, 0.125], ["Cr", "16d", 0.5, 0.5, 0.5], ["O", "32e", 0.2641, 0.2641, 0.2641]], "relaxed_in": "r²SCAN+U (U = 1.7 eV on Mn and 1 eV on Cr)", "starting_structure": "a measured one from the Crystallography Open Database"}, "values": {"curie_temperature_K": null, "mean_field_temperature_K": null, "curie_weiss_temperature_K": -243, "model_keeps_the_order": false, "magnon_bandwidth_meV": null, "mean_spins_with_what_they_induce_μB": {"Mn": 4.83, "Cr": 2.92}, "chief_couplings": [{"pair": "Cr–Cr", "distance_Å": 2.99, "neighbours": 6, "spins": "parallel", "J_meV": -4.54}, {"pair": "Cr–Cr", "distance_Å": 5.17, "neighbours": 12, "spins": "parallel", "J_meV": 0.1}, {"pair": "Cr–Cr", "distance_Å": 5.98, "neighbours": 6, "spins": "parallel", "J_meV": -0.24}, {"pair": "Cr–Cr", "distance_Å": 5.98, "neighbours": 6, "spins": "parallel", "J_meV": -0.05}, {"pair": "Mn–Cr", "distance_Å": 3.5, "neighbours": 12, "spins": "opposed", "J_meV": -5.28}, {"pair": "Mn–Cr", "distance_Å": 5.49, "neighbours": 4, "spins": "opposed", "J_meV": 0.34}, {"pair": "Mn–Cr", "distance_Å": 5.49, "neighbours": 12, "spins": "opposed", "J_meV": 0.03}, {"pair": "Mn–Mn", "distance_Å": 3.66, "neighbours": 4, "spins": "parallel", "J_meV": -3.77}]}, "measured": ["The measured magnetic order is ferrimagnetic, in an incommensurate, transverse conical pattern, at 1.6 K, by neutron diffraction, on a powder (Pardo-Sainz et al., Physical Review B, 2023).", "The measured Curie temperature is 41 K, from the heat capacity, on a single crystal (Pardo-Sainz et al., Physical Review B, 2023).", "Another published value of the Curie temperature is about 48 K (quoted by Kassem et al., arXiv:2305.17856, 2023).", "The measured Weiss temperature is −462 K, in a hyperbolic fit for a ferrimagnet, from the magnetic susceptibility, on a polycrystal (Winkler et al., Physical Review B, 2009).", "A real order can be non-collinear, or repeat over a longer distance than any of the few arrangements that are calculated.", "A measured Weiss temperature is the intercept of a fit, and depends on the range that is fitted and on the crystal field as well as on the exchange.", "Measured: Curie-Weiss temperature -270 K (spinel).", "Measured: Curie-Weiss temperature -350 K (spinel).", "Measured: Curie-Weiss temperature -310 K (spinel)."], "ground_state": {"method": "r²SCAN+U", "program": "dft", "energy_above_hull_meV_per_atom": 0, "magnetic_order": "ferrimagnetic"}, "notes_on_the_results": {"notes": ["In this calculation it is an insulator.", "All of one atom's couplings add up to: Mn +45.8, Cr +3.22 meV. In such a sum each counts as positive where it favours this order. The model fades them out between 7 and 14 Å, and each sum is of the faded ones, though the chief couplings are given whole. In the model, parallel spins lie 41 meV per spin above this order, with the structure held.", "Cooled in UppASD, the model ends in a spiral or canted state, 1.6 meV per spin below this order. That gain is 15.3% of the cooled state's energy. In that state the Cr–Cr pairs at 2.99 Å that are parallel in this order have a mean cosine of +0.08, and the Mn–Cr pairs at 3.50 Å that are opposed in this order have a mean cosine of −0.61.", "In a classical Monte Carlo (UppASD) the cooled state orders at 32 K, against 86 K in mean field. Since that state isn't the collinear order that was calculated, neither of its temperatures is given as a value. Couplings from small turns may not hold so far from the calculated order, so they suggest only that turning some spins would lower it. In a ferrimagnet the Curie–Weiss temperature describes only the susceptibility far above the transition, and says little about the transition itself.", "The response is on a k-mesh of 125 points, with a smearing of 0.05 eV.", "With the same couplings, quantum spins that all had one S would have mean-field and Curie–Weiss temperatures (S + 1)/S times as large as these classical ones. But the model's moments differ in size, and if the real spins do too, no such factor holds.", "For Cr, Mn, Fe and Ni, r²SCAN's couplings are usually too strong (judging by Alaei et al., arXiv:2504.15764). Classical spins order too low, which partly hides that in the temperature.", "The remaining notes are on the crystal's structure and ground state.", "The lowest calculated mixture of competing phases rests on the fitted energy of Cr, with which that metal's compounds are usually off by 0.1 eV for each of its atoms, and seldom by over 0.3. Alloys and other metal-rich compounds of Cr are left out in r²SCAN+U, and one of them might lower the mixture."]}, "run_times": {"this_property": ["r²SCAN single point (14 atoms, 5×5×5 k-mesh, spin-polarised, light settings): 11 s on 4 vCPUs (Intel Xeon).", "r²SCAN single point with exchange couplings (14 atoms, 5×5×5 k-mesh, spin-polarised): 3.3 min on 4 vCPUs (Intel Xeon).", "UppASD, classical Heisenberg Monte Carlo temperature scan with the model's ground state (6 spins and 1,434 couplings per cell, supercells of some thousands of spins): 4.5 min on 2 vCPUs (AMD EPYC).", "Together these used 23 vCPU-minutes."]}}